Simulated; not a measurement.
{"formula": "ZrGe2", "space_group": "Cmcm", "property": "surface energy and work function", "of": {"face": "(0 1 0)", "termination": "Ge, with Zr at 0.74 Å beneath it as cut"}, "method": {"name": "r²SCAN on a slab", "program": "dft", "known_error": "In our r²SCAN tests, work functions were 0.2 eV too low on average and up to 0.7 (37 faces of 16 crystals), and five elements' mean surface energies within 21% of measurement; compounds' are untested."}, "notes": ["The surface stress is rough: in our test on one face of a metal, it went from 0.8 to 1.9 N/m with the mesh and the thickness.", "The cut breaks 27.8 Zr–Ge (3.14 Å), 13.9 Ge–Ge (2.57 Å) and 13.9 Zr–Zr (3.74 Å) bonds per nm², for the two new faces together.", "The slab is bare and stoichiometric. A learned potential (PET-OMat) chose its cut and starting positions, from which r²SCAN relaxed it. A reconstruction may have been missed, and no other thickness was tried."], "structure": {"cell": {"a": 3.815, "b": 15.235, "c": 3.77}, "sites": [["Zr", "4c", 0, 0.1062, 0.25], ["Ge", "4c", 0, 0.4425, 0.25], ["Ge", "4c", 0, 0.7496, 0.25]], "relaxed_in": "r²SCAN", "starting_structure": "a measured one from the Crystallography Open Database", "slab": {"atoms": 12, "thickness_A": 15.2, "surface_cell": {"a": 3.77, "b": 3.81, "gamma": 90.0}}}, "values": {"surface_energy_J_per_m2": 1.36, "work_function_eV": 4.25, "tensile_surface_stress_averaged_over_directions_N_per_m": 1.0, "outer_atoms_move_out_from_slab_middle_A": {"Ge": -0.14}}, "ground_state": {"method": "r²SCAN", "program": "dft", "energy_above_hull_meV_per_atom": 0, "magnetic_order": "none"}, "run_times": {"this_property": ["The learned potential PET-OMat, screening and relaxations of candidate slabs, 3 runs (at most 112 atoms): from 22 s (1 face) to 2.5 min (13 faces) on 16 vCPUs (AMD EPYC), summing to 3.6 min.", "r²SCAN relaxation in a fixed cell, 4 runs (cell with vacuum): from 62 s (12 atoms, 100 k-points, 3 steps) to 8.8 min (48 atoms, 30 k-points, 5 steps) on 16 vCPUs (AMD EPYC), summing to 14 min.", "r²SCAN single point, 8 runs: from 9 s (12 atoms, 225 k-points, cell with vacuum) to 3.2 min (48 atoms, 60 k-points, cell with vacuum) on 16 vCPUs (AMD EPYC), summing to 6.2 min.", "Together these used 6.4 vCPU-hours.", "These runs were for 4 cuts of its faces together."]}}